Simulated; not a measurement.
{"formula": "Pu3Ir4P4", "space_group": "Immm", "property": "magnetic ground state among collinear orders", "method": {"name": "r²SCAN", "program": "dft", "known_error": "On compounds of Ce, Yb and the actinides in our tests, it told rightly whether a magnet has a net moment or is an antiferromagnet in 29 of 41, and gave moments to 30 of 43 that have no magnetic order."}, "notes": ["The moments are spins alone, and a site's is that within a sphere whose radius is about 0.4 of its atom's shortest bond.", "A label such as Pu1 counts that element's sites, in the structure's order.", "The values with spin–orbit coupling rest on a further run, with no atom moved and the spins started along c. All the others leave it out. A small change in an actinide's spin doesn't show that the coupling matters little.", "The polarisation is averaged over about 0.1 eV.", "A partly filled 5f shell has several states in r²SCAN, and a calculation can end in one that is up to 0.1 eV per atom above the lowest, with another gap and another ranking of the magnetic orders. In our tests, r²SCAN's volumes for metals with moments on plutonium ran from 6% too small to 10% too large.", "The moments on plutonium are the spins alone, without the orbital moment, which opposes the spin and is usually as large or larger. The real moments on plutonium, and their order, may be quite different, and in many such metals they vanish. With five 5f electrons plutonium's real moment is about 1 μB at most, and with six it is zero, so a larger spin here doesn't mean a larger real moment.", "The fillings of the 5f orbitals in these states weren't compared, so some of the difference between them may not be a coupling of the spins.", "DFT can miss strong correlation in the 5f bands of plutonium, so the real states at the Fermi level may be quite different.", "r²SCAN can give a metal moments that are too large, or that the real one lacks, and can choose the wrong order."], "caution": "Some of these results are doubtful; see the notes after them.", "structure": {"cell": {"a": 3.96, "b": 4.049, "c": 24.089}, "sites": [["Pu", "2a", 0, 0, 0], ["Pu", "4j", 0.5, 0, 0.3571], ["Ir", "4i", 0, 0, 0.2474], ["Ir", "4j", 0.5, 0, 0.098], ["P", "4i", 0, 0, 0.4516], ["P", "4j", 0.5, 0, 0.1936]], "relaxed_in": "r²SCAN", "starting_structure": "a guess, made by putting other elements into another crystal's structure, and relaxing or resizing it with learned potentials"}, "values": {"magnetic_order": "ferrimagnetic", "kind_of_order_is_decided_in_this_method": false, "net_moment_μB_per_formula_unit": 5.31, "magnetisation_T": 0.32, "site_moments_μB": {"Pu1": 4.9, "Pu2": [4.69, -4.66], "Ir2": [0.08, -0.11], "P1": [0.0, -0.04], "P2": [0.04, -0.04]}, "spin_polarisation_at_fermi_level_percent": 41, "with_spin_orbit": {"sizes_of_spin_moments_μB": {"Pu": {"from": 4.39, "to": 4.62}}, "net_spin_moment_μB_per_formula_unit": 5.03}, "without_it_on_the_same_k_points": {"sizes_of_spin_moments_μB": {"Pu": {"from": 4.66, "to": 4.9}}, "net_spin_moment_μB_per_formula_unit": 5.3}, "list_of_orders": [{"order": "spins opposed in none of the Pu1–Pu1 pairs at 3.96 Å, all of the Pu1–Pu2 pairs at 4.00 Å, none of the Pu1–Pu1 pairs at 4.05 Å, all of the Pu2–Pu2 pairs at 5.87 Å and none at 6.90 Å", "energy_meV_per_magnetic_atom": -102}, {"order": "the ground state's order (spins opposed in none of the Pu1–Pu1 pairs at 3.96 Å, half of the Pu1–Pu2 pairs at 4.00 Å, none of the Pu1–Pu1 pairs at 4.05 Å, all of the Pu2–Pu2 pairs at 5.87 Å and all at 6.90 Å)", "energy_meV_per_magnetic_atom": -100}, {"order": "spins opposed in none of the Pu1–Pu1 pairs at 3.96 Å, none of the Pu1–Pu2 pairs at 4.00 Å, none of the Pu1–Pu1 pairs at 4.05 Å, all of the Pu2–Pu2 pairs at 5.87 Å and none at 6.90 Å", "energy_meV_per_magnetic_atom": -96}, {"order": "spins opposed in all of the Pu1–Pu1 pairs at 3.96 Å, all of the Pu1–Pu2 pairs at 4.00 Å, none of the Pu1–Pu1 pairs at 4.05 Å, half of the Pu2–Pu2 pairs at 5.87 Å and none at 6.90 Å", "energy_meV_per_magnetic_atom": -94}, {"order": "parallel spins", "energy_meV_per_magnetic_atom": 0}]}, "ground_state": {"method": "r²SCAN", "program": "dft", "energy_above_hull_meV_per_atom": 0}, "notes_on_the_results": {"notes": ["By their coarse meshes of k-points, the list's energies can be several meV off.", "The magnetic order is undecided, since the lowest states are too close to rank with confidence. One of them has opposed spins and no net moment, and the values are for another. Spins are parallel out to 3.96 Å, and opposed in half of the Pu1–Pu2 pairs at 3.99 Å and in none of the Pu1–Pu1 pairs at 4.05 Å.", "This is the lowest state found from 11 collinear starts. The list's distances and energies, per Pu, are from rougher runs with fewer k-points, on the structure relaxed from parallel spins. With the two compared states relaxed and with the full k-points, this state lies 33 meV per Pu below parallel spins. The order that is lowest in the list ends 0.7 meV per Pu above this one. The list leaves out further states, from −90 up.", "The list's differences are far larger than the final runs', so its states probably have other fillings of the orbitals, and those differences aren't couplings of the spins.", "Spin–orbit coupling takes the ground state's density of states at the Fermi level from 0.54 to 0.82 per eV per atom. So large a change may come from a sharp peak, and is then unreliable."]}}